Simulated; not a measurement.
{"formula": "NbAs", "space_group": "I4_1md", "property": "dilute substitutional solute", "of": {"solute": "Ni"}, "method": {"name": "r²SCAN supercell, relaxed in a fixed cell and corrected for its strain", "program": "our DFT code", "known_error": "In pure non-magnetic metals, plain r²SCAN missed 22 measured heats of solution by 0.13 eV on average and up to 0.5, 32 changes of volume by 0.6 Å³ and up to 3.8, with transition metals' the worst, and 18 bindings with a vacancy by 0.07 eV and up to 0.2, and all three heats at saturation were 0.3 to 0.7 eV too high; no compound was checked."}, "notes": ["One atom of Ni took the place of one of Nb or As in a supercell of 48 atoms that repeats every 9.8 Å, and the atoms were relaxed in the fixed cell. Each of two unlike sites was calculated.", "No site between the atoms was calculated. Each relaxation kept its starting symmetry, so a lower form with less would have been missed. Zero-point motion and the entropy of vibrations are left out."], "caution": "Some of these results are doubtful; see the notes after them.", "values": {"replaces": "Nb", "heat_of_solution_from_its_element_eV": 1.81, "chemical_potential_of_the_replaced_atom_for_that_heat_from_its_element_eV": -1.35, "heat_of_solution_at_saturation_eV": 2.17, "change_of_volume_Å3_per_solute_atom": -2.6}, "structure": {"cell": {"a": 3.458, "c": 11.763}, "sites": [["Nb", "4a", 0, 0, 0], ["As", "4a", 0, 0, 0.4178]], "relaxed_in": "r²SCAN", "starting_structure": "a measured one from the Crystallography Open Database"}, "ground_state": {"method": "r²SCAN", "program": "our DFT code", "energy_above_hull_meV_per_atom": 0, "magnetic_order": "none"}, "notes_on_the_results": {"notes": ["Its heat of solution on Nb is 1.81 eV, counted from ferromagnetic fcc Ni (space group Fm-3m). That is for the growth of the host that favours the solute most, with a chemical potential, counted from the element at 0 K, of −1.35 eV for Nb, in equilibrium with solid NbAs₂ from the Materials Project. It would be 2.40 eV on As, in the growth that favours each. So those differences aren't site preferences. In a growth in which the host is poorest in Nb, the Ni prefers the site of Nb to that of As by 1.60 eV. In a growth in which the host is poorest in As, the Ni prefers the site of As to that of Nb by 0.42 eV. At saturation the heat on Nb is 2.17 eV, with chemical potentials, counted from the elements at 0 K, of −0.36 eV for Ni and −1.35 eV for Nb, in equilibrium with solid NiAs₂ from the Materials Project and solid Ni₁₁As₈ from the Materials Project. The higher that is, the less dissolves.", "Relaxing moves the nearest atoms: 6 As by 0.04 Å inwards on average. By the cell's stress and the host's bulk modulus, each atom of Ni would shrink the crystal by 2.6 Å³, or 15% of a mean atom's volume. The Ni has next to no moment.", "Only the neutral solute was calculated. The host's bands only touch or overlap slightly, so the real crystal may have a gap, and a charged solute may then cost less.", "The remaining notes are on the crystal's structure and ground state.", "Only estimates put some other structures of this formula higher, so one may still be lower. They rest partly on a stored DFT result in ABINIT's r²SCAN, shifted by a fit to the scale of our DFT code's r²SCAN, and partly on a structure that a learned potential relaxed, and DFT didn't.", "The ground state's bands, in r²SCAN, touch or overlap only slightly, and that functional can close a real gap."]}, "run_times": {"this_property": ["Choice of a supercell: 3 s on 16 vCPUs (AMD EPYC).", "Our DFT code, r²SCAN single point, 7 runs: from 20 s (4 atoms, 2,304 k-points) to 2.5 min (48 atoms, 192 k-points) on 16 vCPUs (AMD EPYC), summing to 8.7 min.", "Our DFT code, r²SCAN relaxation in a fixed cell, 8 runs (48 atoms, 3×3×3 k-mesh): from 41 s (4 steps) to 3.9 min (spin-polarised, 7 steps) on 16 vCPUs (AMD EPYC), summing to 15 min.", "Together these used 6.4 vCPU-hours.", "Its runs, timed or not, include those on the perfect crystal, but not any shared ones behind its elements' energies and its competing phases."]}}